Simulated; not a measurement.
{"formula": "CH10AlFN2O6P2", "space_group": "Cmcm", "property": "band gap under pressure", "method": {"name": "r²SCAN+rVV10, from cells of slightly less and more volume with the shape and atoms relaxed, at 0 K", "program": "dft", "known_error": "In our tests of r²SCAN on nine mostly stiff crystals without moments, the gap's dE/d ln V was on average 1.0 eV from the measured one and its dE/dP 7 meV per GPa, though a soft crystal's error per GPa can be many times that."}, "notes": ["Its molecules, chains or layers are only weakly bound to one another, so the modulus, and any slope per GPa, is rough.", "The remaining notes are on the crystal's structure and ground state.", "The gap in r²SCAN+rVV10 is typically 20 to 30% too narrow, by our tests."], "caution": "Some of these results are doubtful; see the notes after them.", "structure": {"cell": {"a": 16.613, "b": 7.374, "c": 7}, "sites": [["N", "8g", 0.1782, 0.238, 0.25], ["H", "8f", 0, 0.5167, 0.6261], ["H", "8g", 0.1764, 0.3792, 0.25], ["H", "8g", 0.2373, 0.1919, 0.25], ["H", "16h", 0.1477, 0.1944, 0.1301], ["Al", "4a", 0, 0, 0], ["C", "4c", 0, 0.5726, 0.25], ["P", "8g", 0.0885, 0.7166, 0.25], ["O", "8g", 0.1652, 0.6086, 0.25], ["O", "16h", 0.0807, 0.1639, 0.5701], ["F", "4c", 0, 0.0935, 0.25]], "relaxed_in": "r²SCAN+rVV10", "starting_structure": "a measured one from the Crystallography Open Database"}, "values": {"gap_slope_with_pressure_meV_per_GPa": null, "gap_slope_with_log_volume_eV": null, "least_direct_gap_slope_with_log_volume_eV": null, "hydrostatic_bulk_modulus_GPa": 28.5}, "ground_state": {"method": "r²SCAN+rVV10", "program": "dft", "energy_above_hull_meV_per_atom": 0, "band_gap_eV": 6.15, "magnetic_order": "none"}, "notes_on_the_results": {"notes": ["With 2% less and more volume (steps of 0.02 in ln V), and the shape and atoms relaxed, the pressure changes by +0.58 and −0.56 GPa, which is a bulk modulus of 28.5 GPa. Each 1% of volume changes a by −0.11%, b by 0.99% and c by 0.13%.", "The r²SCAN+rVV10 gap changes by +50 meV when squeezed and by −63 meV when stretched. Those make no single slope. The squeezed side alone gives a dE/d ln V of −2.52 eV and the stretched side −3.15, and neither counts as a result.", "The least direct gap changes by +48 meV when squeezed and by −59 meV when stretched. Those make no single slope. The squeezed side alone gives a dE/d ln V of −2.39 eV and the stretched side −2.93, and neither counts as a result."]}, "run_times": {"this_property": ["r²SCAN+rVV10 relaxation in a fixed cell, 6 runs (46 atoms, 90 k-points): from 13 s (1 step) to 34 s (7 steps) on 16 vCPUs, summing to 2.7 min.", "r²SCAN+rVV10 single point with band energies, 3 runs (46 atoms, 24 k-points, bands at 31 k-points): 7 to 12 s each on 16 vCPUs (AMD EPYC), summing to 31 s.", "Together these used 51 vCPU-minutes."]}}